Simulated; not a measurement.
{"step": "WCl* → W* + Cl*", "face": "tetragonal WSi₂(112)", "about": "Part of a network of reactions for the thermal atomic layer deposition of WSi2 on itself. The slab was cut from the crystal at rev-vdW-DF2's lattice (a = 3.226, c = 7.858 Å), and is 8.4 Å thick, with its lowest 57% of atoms held and Si outermost. In rev-vdW-DF2 it had the lowest surface energy of 19 endings of 9 low-index faces that aren't polar, each in its smallest cell, at chemical potentials midway between those of the film's equilibria with its two neighbouring solids. In rev-vdW-DF2's tests of this slab with Cl, CO and an adatom, a finer k-mesh than the energies' moved an energy of adsorption by up to 0.005 eV (0.3%), a wider cell (where the site was the same) by 0.04 eV (2.4%), and more held layers by 0.09 eV (5.5%), where the percentages are of those energies' mean size. Its outer atoms shift off their symmetric places, in patterns that lie within 0.02 eV a cell of one another. The film is taken to be this form of the crystal, though it may grow in another, or be amorphous.", "method": "Plane-wave PAW DFT in our DFT code. rev-vdW-DF2 made the structures and vibrations, from starts that learned potentials proposed, and r²SCAN+rVV10, optB88-vdW and RPBE are single points on those structures. optB88-vdW is close kin to rev-vdW-DF2, so their agreement shows little, and RPBE has no dispersion, so it binds large fragments too weakly. A star marks what is adsorbed. Each fragment is alone in its cell on a clean face, where a film that grows is crowded and rough. Energies are electronic, with no zero-point energy unless they say so. The slab is W24Si60, with its lowest 48 atoms held, in a cell of 1.24 nm² by 25 Å, with a dipole correction. Its k-mesh is 2×2 shifted for structures and 3×3 for energies, which are extrapolated from a Gaussian smearing of 0.2 eV. Each energy had a search for lower electronic states. rev-vdW-DF2's also tested for a magnet, and the other methods have spin only where it found one. Wavenumbers are with the slab held still, so by the reduced mass the stretch of a bond to one of its atoms is too low, by up to about half where that atom is much the lighter. Reactants and products are each at their lowest found, and apart, from runs that aren't among those timed here. Atoms count as bonded within 1.22 times the sum of their covalent radii plus 0.1 Å, and hollows of different stacking aren't told apart.", "search": "The learned potential PET-MAD began 18 scans and 40 guesses with the bonds half made, and refined the lowest, which it also tried at 24 other places. Another learned potential climbed from 32 copies of the lowest tops. DFT tried 2 of the lowest paths, and a lower one may exist. Moves between sites and conformers are taken to be faster than the step. One calculator jumped between all these structures, which is the likely cause of any warning on its trajectory's energy.", "known_errors": ["Against 15 barriers of small molecules on Ru, Rh, Ir and NiAl, derived from measurements (three are those of functionals that match molecular beams, one of them RPBE), the mean absolute error was 0.41 eV (46% of the mean size) in rev-vdW-DF2, 0.50 (55%) in r²SCAN+rVV10, 0.35 (39%) in optB88-vdW and 0.16 (18%) in RPBE. On average rev-vdW-DF2 put the 7 from the gas 0.56 eV (77%) too low, the 5 splittings on the surface 0.29 eV (31%) too low and the 3 recombinations 0.28 eV (22%) too high. In rev-vdW-DF2, 29 differences between them of over 0.2 eV (0.87 on average) were 58% off, and 86% had the right sign. So rev-vdW-DF2 missed our pass mark (0.2 eV and 25%, with differences under 50% off and 85% right in sign). RPBE met it. Trends between faces are barely tested. No measured case had a halogen, a precursor or a large ligand, or was on Mo or a silicide.", "In all 26 whole reactions that were checked against tabulated enthalpies (of metal halides, carbonyls and RuO₄), all four methods put the way from the gaseous precursor to the film too far uphill, by a mean 1.6 to 1.9 eV a molecule (47% to 57% of the mean size). Their spread doesn't show this error, and how it's shared among the steps is unknown.", "A random 162 steps were searched again on PET-MAD alone, about three times as hard and from another seed. In rev-vdW-DF2 its top was over 0.1 eV lower (about 14% of a typical barrier) in 24, and that much higher in 11. Only 10 of the lower ones were converged saddles that lead to the products, and those were at most 0.5 eV lower.", "As a test of the program alone, VASP made r²SCAN+rVV10 single points on the same structures for 1099 steps of smaller fragments without spin. Its barriers differed from our DFT code's by a mean 0.004 eV (0.6% of their mean size), and by at most 0.03."], "outcome": "The top is a saddle that was converged on DFT's forces, with a negative curvature along its mode. DFT relaxations from its two sides gave the structures before and after it. Those could stop at 0.05 eV/Å, so either may be a shelf and no true minimum.", "top_above_the_reactants_eV": {"rev-vdW-DF2": 1.38, "r²SCAN+rVV10": 1.53, "optB88-vdW": 1.37, "RPBE": 1.49, "range": "0.16 eV, 11% of their mean size (0.16 eV without RPBE)"}, "reaction_energy_eV": {"rev-vdW-DF2": 0.96, "r²SCAN+rVV10": 1.02, "optB88-vdW": 0.95, "RPBE": 0.99, "range": "0.07 eV, 7% of their mean size (0.07 eV without RPBE)", "signs": "agree"}, "rates": {"about": "By transition-state theory, at kT/h over the highest in free energy of the top and the two sides, with no tunnelling, diffusion or count of equivalent paths. Where two fragments meet, a constant is per site, and is to be multiplied by both coverages. The adsorbate's atoms vibrate harmonically on a rigid slab, with imaginary modes and those under 50 cm⁻¹ raised to that, which understates the entropy of what is loosely bound.", "°C": [200, 300, 400], "forward": {"rev-vdW-DF2_zero_point_change_to_the_top_eV": -0.01, "rev-vdW-DF2_prefactor_over_the_top_at_300_°C_per_s": "1.9e+12", "log10_rate_constant_per_s": {"rev-vdW-DF2": [-2.3, 0.3, 2.1], "r²SCAN+rVV10": [-3.9, -1.0, 1.0], "optB88-vdW": [-2.2, 0.3, 2.1], "RPBE": [-3.5, -0.7, 1.2], "range": [1.7, 1.3, 1.1], "range_without_RPBE": [1.7, 1.3, 1.1]}}, "backward": {"rev-vdW-DF2_zero_point_change_to_the_top_eV": -0.01, "rev-vdW-DF2_prefactor_over_the_top_at_300_°C_per_s": "2.9e+12", "log10_rate_constant_per_s": {"rev-vdW-DF2": [8.1, 8.9, 9.4], "r²SCAN+rVV10": [7.2, 8.1, 8.8], "optB88-vdW": [8.1, 8.9, 9.4], "RPBE": [7.2, 8.2, 8.8], "range": [0.9, 0.8, 0.6], "range_without_RPBE": [0.9, 0.8, 0.6]}}}, "in_rev-vdW-DF2": {"apart": {"WCl*": "W to 5 Si and 2 W", "W*": "W to 5 Si and 2 W", "Cl*": "Cl to 1 Si"}, "along_the_path": {"before": {"eV_against_the_top_on_the_structures_mesh": -1.37, "parting_W1–Cl2_Å": 2.27, "bonded": "W to 5 Si and 2 W"}, "top": {"eV_against_the_top_on_the_structures_mesh": 0.0, "parting_W1–Cl2_Å": 3.04, "bonded": "W to 5 Si and 2 W; Cl to 1 Si"}, "after": {"eV_against_the_top_on_the_structures_mesh": -0.37, "parting_W1–Cl2_Å": 4.55, "bonded": "W to 5 Si and 2 W; Cl to 1 Si"}}, "at_the_top": {"bonds_to_the_slab_Å": {"W1–Si(s)": [2.45, 2.48, 2.48, 2.53, 2.58], "W1–W(s)": [3.03, 3.28], "Cl2–Si(s)": [2.38]}, "bader_charge_e": -0.52, "bader_charges_e": {"W1": 0.12, "Cl2": -0.64}, "work_function_eV": {"clean": 4.63, "with_it": 4.78}, "d_band_centre_of_the_bonded_atoms_when_clean_eV": -0.31, "largest_move_of_a_slab_atom_Å": 0.44, "wavenumbers_cm-1": "100i 79 112 137 149 206", "structure_Å": "W1 0.00 0.00 0.64; Cl2 2.55 0.69 2.14; Si(s) -0.19 0.08 -1.83; W(s) -0.97 2.54 -1.19; W(s) 2.26 -0.69 -1.26; Si(s) 1.39 1.71 -0.50; Si(s) -1.73 -1.56 -0.48; Si(s) -2.34 0.79 0.11; Si(s) 0.69 -2.29 0.10; Si(s) 3.69 1.06 0.09"}}, "run_times": ["a search for a fragment's poses with the learned potential PET-MAD (86 atoms): 199 s on 16 vCPUs (AMD EPYC).", "a search for a step's saddles with the learned potential PET-MAD (86 atoms): 1,468 s on 16 vCPUs (AMD EPYC).", "rev-vdW-DF2 search for a saddle and its ends in our DFT code, with the learned potential PET-MAD choosing the steps (86 atoms): 725 s on 16 vCPUs (AMD EPYC).", "rev-vdW-DF2 relaxation of a slab in our DFT code (84 atoms): 26 s on 16 vCPUs (AMD EPYC).", "rev-vdW-DF2 single point on a slab in our DFT code, with a search for lower electronic states, 3 runs (84 to 86 atoms): 16 to 210 s each on 16 vCPUs (AMD EPYC).", "r²SCAN+rVV10 single point on a slab in our DFT code, with a search for lower electronic states, 2 runs (84 to 86 atoms): 82 to 149 s each on 16 vCPUs (AMD EPYC).", "optB88-vdW single point on a slab in our DFT code, with a search for lower electronic states, 2 runs (84 to 86 atoms): 29 to 46 s each on 16 vCPUs (AMD EPYC).", "RPBE single point on a slab in our DFT code, with a search for lower electronic states, 2 runs (84 to 86 atoms): 19 to 29 s each on 16 vCPUs (AMD EPYC).", "searches for saddles and their ends with a learned potential, and not DFT (86 atoms): 20 s on one shared H100.", "rev-vdW-DF2 force constants of an adsorbate by finite differences in our DFT code (86 atoms): 152 s on 16 vCPUs (AMD EPYC)."]}